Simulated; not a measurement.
{"formula": "MgAu5In4", "space_group": "P1", "property": "relaxed structure and formation energy", "method": {"name": "r²SCAN", "program": "dft", "known_error": "On alloys and other crystals with few anions or none in our tests, it missed measured formation enthalpies by 0.05 eV per atom and volumes by 1.5% on average. Its competing phases and elements may have used any of our builds. Put on one zero, their energies agreed within 0.13 meV per atom in nine of ten, but about one magnetic run in fifty ended in another state."}, "notes": ["A learned potential took the relaxation's first steps, and DFT finished it. No distortion of lower symmetry was looked for, except any that an order of spins or orbitals brings, so the crystal may be unstable against one.", "The values with spin–orbit coupling rest on a further run, with no atom moved. All the others leave it out.", "The hull is built from a list of measured and predicted phases of these elements, in the same method. Most of those were relaxed by a learned potential and then loosely by DFT, which in a few left the potential's cell as it was.", "In our tests the cohesive energies of 22 transition metals missed by 0.4 eV per atom on average, and a compound carries its elements' errors in proportion.", "The states at the Fermi level are averaged over about 0.1 eV.", "A label such as Au1 counts that element's sites, in the structure's order.", "The formation energy is relative to hcp Mg, fcc Au and tetragonal In.", "Our list of phases has no other structure of this formula, so none was compared."], "structure": {"cell": {"a": 5.587, "b": 5.818, "c": 7.212, "alpha": 96.93, "beta": 107.1, "gamma": 104.8}, "sites": [["Mg", "1a", 0, 0, 0], ["Au", "1a", 0.1694, 0.6392, 0.8071], ["Au", "1a", 0.3544, 0.2913, 0.3514], ["Au", "1a", 0.5481, 0.1033, 0.0336], ["Au", "1a", 0.7802, 0.8203, 0.5892], ["Au", "1a", 0.9903, 0.5275, 0.1439], ["In", "1a", 0.2774, 0.8728, 0.5086], ["In", "1a", 0.5453, 0.6701, 0.1736], ["In", "1a", 0.576, 0.4339, 0.7694], ["In", "1a", 0.8895, 0.2597, 0.4627]], "relaxed_in": "r²SCAN", "before_relaxation": {"source": "a calculated one from the Alexandria database", "space_group": "P1", "cell": {"a": 5.697, "b": 5.75, "c": 7.303, "alpha": 96.38, "beta": 106.98, "gamma": 102.99}, "sites": [["Mg", "1a", 0, 0, 0], ["Au", "1a", 0.1768, 0.6328, 0.8175], ["Au", "1a", 0.3503, 0.274, 0.3531], ["Au", "1a", 0.5441, 0.0988, 0.0399], ["Au", "1a", 0.7797, 0.8135, 0.5952], ["Au", "1a", 0.9884, 0.5145, 0.1367], ["In", "1a", 0.2652, 0.8465, 0.503], ["In", "1a", 0.5518, 0.6591, 0.181], ["In", "1a", 0.5753, 0.4186, 0.7668], ["In", "1a", 0.8978, 0.2592, 0.4705]]}}, "values": {"formation_energy_eV_per_atom": -0.269, "energy_above_hull_meV_per_atom": 81, "cohesive_energy_eV_per_atom": 3.11, "band_gap_eV": 0.0, "states_at_fermi_level_per_eV_per_atom": 0.31, "unenhanced_sommerfeld_coefficient_mJ_per_K2_per_mol_of_atoms": 0.74, "density_g_per_cm3": 11.52, "volume_Å3_per_atom": 21.17, "magnetic_order": "none", "formation_energy_with_spin_orbit_eV_per_atom": -0.274, "band_gap_with_spin_orbit_eV": 0.0, "states_at_fermi_level_with_spin_orbit_per_eV_per_atom": 0.32, "dimensions_of_bonding": 3, "is_polar": true, "nearest_neighbours_Å": {"Mg–Au": 2.74, "Au–In": 2.8, "Au–Au": 2.81}, "neighbours": {"Mg": "7 Au at 2.74 to 3.14 Å and 2 In at 3.41 and 3.42 Å", "Au1": "5 In at 2.80 to 3.14 Å, 3 Au (1 at 2.81, 1 at 2.90 and 1 at 2.97 Å) and 1 Mg at 2.88 Å", "Au2": "1 Mg at 2.74 Å, 5 In at 2.80 to 2.92 Å and 3 Au (1 at 2.90, 1 at 3.01 and 1 at 3.26 Å)", "Au3": "2 Mg at 2.81 and 2.90 Å, 5 In at 2.82 to 3.58 Å and 3 Au (1 at 2.84, 1 at 2.90 and 1 at 3.01 Å)", "Au4": "5 In at 2.80 to 2.95 Å, 1 Mg at 2.80 Å and 2 Au at 2.81 and 3.26 Å", "Au5": "3 Au (1 at 2.84, 1 at 2.90 and 1 at 2.97 Å), 5 In at 2.85 to 3.03 Å and 2 Mg at 3.05 and 3.14 Å", "In1": "7 Au (5 at 2.80 to 2.95 and 2 at 3.58 to 3.61 Å) and 4 In at 3.30 to 3.59 Å", "In2": "7 Au (6 at 2.80 to 2.93 and 1 at 3.34 Å), 3 In (1 at 3.14, 1 at 3.44 and 1 at 3.52 Å) and 1 Mg at 3.42 Å", "In3": "6 Au at 2.83 to 3.14 Å, 3 In (1 at 3.14, 1 at 3.30 and 1 at 3.41 Å) and 1 Mg at 3.41 Å", "In4": "6 Au at 2.80 to 3.03 Å and 6 In at 3.41 to 3.71 Å [1 more Au at 3.53 Å]"}, "lowest_mixture_of_other_formulas": [{"formula": "AuIn2", "space_group": "Fm-3m", "share_of_atoms": 0.6, "formation_energy_eV_per_atom": -0.312, "structure_is_from": "the Materials Project"}, {"formula": "MgAu3", "space_group": "Cmcm", "share_of_atoms": 0.4, "formation_energy_eV_per_atom": -0.408, "structure_is_from": "the Materials Project"}], "energy_above_that_mixture_meV_per_atom": 81}, "notes_on_the_results": {"notes": ["No lower state came from starting with parallel spins."]}, "run_times": {"relaxation_and_ground_state": ["The learned potential PET-MAD, first guess at the structure, which DFT may not use (10 atoms): 15 s on 4 vCPUs (AMD EPYC).", "r²SCAN single point (10 atoms, 48 k-points, spin-polarised): 24 s on 4 vCPUs (AMD EPYC).", "r²SCAN single point, 4 runs (10 atoms): from 11 s (180 k-points, light settings) to 30 s (486 k-points) on 16 vCPUs (AMD EPYC), summing to 79 s.", "r²SCAN relaxation, 2 runs (10 atoms): 35 s (210 k-points, 6 steps) and 69 s (486 k-points, 7 steps) on 16 vCPUs (AMD EPYC).", "r²SCAN single point with band energies (10 atoms, 245 k-points, bands at 594 k-points): 46 s on 16 vCPUs (AMD EPYC).", "r²SCAN single point with density of states (10 atoms, 112 k-points, 896-point k-mesh for the density of states): 29 s on 16 vCPUs (AMD EPYC).", "r²SCAN+SOC single point with density of states (10 atoms, 112 k-points, 896-point k-mesh for the density of states): 1.9 min on 16 vCPUs (AMD EPYC).", "Together these used 1.7 vCPU-hours."]}}